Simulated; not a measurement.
{"step": "Ta(CH3)(NH)Cl2* → Ta(CH3)Cl2* + NH*", "face": "ε-TaN(10-11)", "about": "Part of a network of reactions for the thermal atomic layer deposition of TaN on itself. The slab was cut from the crystal at rev-vdW-DF2's lattice (a = 5.210, c = 2.913 Å), and is 9.2 Å thick, with its lowest 58% of atoms held and N outermost. In rev-vdW-DF2 it had the lowest surface energy of 12 endings with the film's own formula, of 4 low-index faces that aren't polar, each in its smallest cell. In rev-vdW-DF2's tests of this slab with Cl, CO and an adatom, a finer k-mesh than the energies' moved an energy of adsorption by up to 0.02 eV (0.7%), a wider cell (where the site was the same) by 0.006 eV (0.3%), and more held layers by 0.03 eV (1.1%), where the percentages are of those energies' mean size. Vibrations are taken on a rigid slab, so by the reduced mass the stretch of a bond to one of its N, other than H's, can be a quarter or more too low. The film is taken to be this form of the crystal, though it may grow in another, or be amorphous.", "method": "Plane-wave PAW DFT in our DFT code. rev-vdW-DF2 made the structures and vibrations, from starts that learned potentials proposed, and r²SCAN+rVV10, optB88-vdW and RPBE are single points on those structures. optB88-vdW is close kin to rev-vdW-DF2, so their agreement shows little, and RPBE has no dispersion, so it binds large fragments too weakly. A star marks what is adsorbed. Each fragment is alone in its cell on a clean face, where a film that grows is crowded and rough. Energies are electronic, with no zero-point energy unless they say so. The slab is Ta48N48, with its lowest 56 atoms held, in a cell of 1.12 nm² by 27.5 Å, with a dipole correction. Its k-mesh is 2×2 shifted for structures and 3×3 shifted for energies, which are extrapolated from a Gaussian smearing of 0.2 eV. Each energy had a search for lower electronic states. rev-vdW-DF2's also tested for a magnet, and the other methods have spin only where it found one. Wavenumbers are with the slab held still, so by the reduced mass the stretch of a bond to one of its atoms is too low, by up to about half where that atom is much the lighter. Reactants and products are each at their lowest found, and apart, from runs that aren't among those timed here. Atoms count as bonded within 1.22 times the sum of their covalent radii plus 0.1 Å, and hollows of different stacking aren't told apart.", "search": "The learned potential PET-MAD began 18 scans and 40 guesses with the bonds half made, and refined the lowest, which it also tried at 24 other places. Another learned potential climbed from 32 copies of the lowest tops. A second search began from a low pose of Ta(CH3)(NH)Cl2* that DFT had relaxed, and DFT also tried pulling that apart. DFT tried 3 of the lowest paths, and a lower one may exist. Moves between sites and conformers are taken to be faster than the step. One calculator jumped between all these structures, which is the likely cause of any warning on its trajectory's energy.", "known_errors": ["Against 15 barriers of small molecules on Ru, Rh, Ir and NiAl, derived from measurements (three are those of functionals that match molecular beams, one of them RPBE), the mean absolute error was 0.41 eV (46% of the mean size) in rev-vdW-DF2, 0.50 (55%) in r²SCAN+rVV10, 0.35 (39%) in optB88-vdW and 0.16 (18%) in RPBE. On average rev-vdW-DF2 put the 7 from the gas 0.56 eV (77%) too low, the 5 splittings on the surface 0.29 eV (31%) too low and the 3 recombinations 0.28 eV (22%) too high. In rev-vdW-DF2, 29 differences between them of over 0.2 eV (0.87 on average) were 58% off, and 86% had the right sign. So rev-vdW-DF2 missed our pass mark (0.2 eV and 25%, with differences under 50% off and 85% right in sign). RPBE met it. Trends between faces are barely tested. No measured case had a halogen, a precursor or a large ligand, or was on Mo or a silicide.", "In all 26 whole reactions that were checked against tabulated enthalpies (of metal halides, carbonyls and RuO₄), all four methods put the way from the gaseous precursor to the film too far uphill, by a mean 1.6 to 1.9 eV a molecule (47% to 57% of the mean size). Their spread doesn't show this error, and how it's shared among the steps is unknown.", "A random 162 steps were searched again on PET-MAD alone, about three times as hard and from another seed. In rev-vdW-DF2 its top was over 0.1 eV lower (about 14% of a typical barrier) in 24, and that much higher in 11. Only 10 of the lower ones were converged saddles that lead to the products, and those were at most 0.5 eV lower.", "As a test of the program alone, VASP made r²SCAN+rVV10 single points on the same structures for 1099 steps of smaller fragments without spin. Its barriers differed from our DFT code's by a mean 0.004 eV (0.6% of their mean size), and by at most 0.03."], "outcome": "The top is a saddle that was converged on DFT's forces, with a negative curvature along its mode. DFT relaxations from its two sides gave the structures before and after it. Those could stop at 0.05 eV/Å, so either may be a shelf and no true minimum.", "top_above_the_reactants_eV": {"rev-vdW-DF2": 0.72, "r²SCAN+rVV10": 0.78, "optB88-vdW": 0.81, "RPBE": 0.98, "range": "0.26 eV, 32% of their mean size (0.09 eV without RPBE)"}, "reaction_energy_eV": {"rev-vdW-DF2": 0.09, "r²SCAN+rVV10": 0.08, "optB88-vdW": 0.1, "RPBE": 0.18, "range": "0.10 eV, 89% of their mean size (0.02 eV without RPBE)", "signs": "agree"}, "rates": {"about": "By transition-state theory, at kT/h over the highest in free energy of the top and the two sides, with no tunnelling, diffusion or count of equivalent paths. Where two fragments meet, a constant is per site, and is to be multiplied by both coverages. The adsorbate's atoms vibrate harmonically on a rigid slab, with imaginary modes and those under 50 cm⁻¹ raised to that, which understates the entropy of what is loosely bound.", "°C": [200, 300, 400], "forward": {"rev-vdW-DF2_zero_point_change_to_the_top_eV": -0.03, "rev-vdW-DF2_prefactor_over_the_top_at_300_°C_per_s": "1.1e+12", "log10_rate_constant_per_s": {"rev-vdW-DF2": [4.7, 6.0, 6.9], "r²SCAN+rVV10": [4.1, 5.5, 6.5], "optB88-vdW": [3.8, 5.2, 6.2], "RPBE": [1.9, 3.7, 5.0], "range": [2.8, 2.3, 1.9], "range_without_RPBE": [0.9, 0.8, 0.7]}}, "backward": {"rev-vdW-DF2_zero_point_change_to_the_top_eV": 0.03, "rev-vdW-DF2_prefactor_over_the_top_at_300_°C_per_s": "2.9e+11", "log10_rate_constant_per_s": {"rev-vdW-DF2": [4.4, 5.6, 6.5], "r²SCAN+rVV10": [3.8, 5.1, 6.1], "optB88-vdW": [3.6, 4.9, 5.9], "RPBE": [2.7, 4.2, 5.3], "range": [1.7, 1.4, 1.2], "range_without_RPBE": [0.8, 0.7, 0.6]}}}, "in_rev-vdW-DF2": {"apart": {"Ta(CH3)(NH)Cl2*": "Ta to 1 N and 4 Ta; Cl to 1 Ta; N to 2 Ta", "Ta(CH3)Cl2*": "Ta to 1 N and 3 Ta; C to 1 Ta; H to 1 Ta; Cl to 1 Ta", "NH*": "N to 3 Ta"}, "along_the_path": {"before": {"eV_against_the_top_on_the_structures_mesh": -0.36, "parting_Ta1–N8_Å": 2.17, "bonded": "Ta to 2 N and 4 Ta; C to 1 Ta; Cl to 1 Ta; N to 2 Ta"}, "top": {"eV_against_the_top_on_the_structures_mesh": 0.0, "parting_Ta1–N8_Å": 2.87, "bonded": "Ta to 2 N and 3 Ta; C to 1 Ta; H to 1 Ta; Cl to 1 Ta; N to 2 Ta"}, "after": {"eV_against_the_top_on_the_structures_mesh": -0.1, "parting_Ta1–N8_Å": 3.58, "bonded": "Ta to 2 N and 3 Ta; C to 1 Ta; Cl to 1 Ta; N to 3 Ta"}}, "at_the_top": {"bonds_to_the_slab_Å": {"Ta1–N(s)": [1.98, 2.1], "Ta1–Ta(s)": [2.9, 2.94, 2.95], "C2–Ta(s)": [2.29], "H4–Ta(s)": [2.21], "Cl7–Ta(s)": [2.62], "N8–Ta(s)": [2.03, 2.13]}, "own_bonds_Å": {"Ta1–C2": 2.36, "C2–H3": 1.1, "C2–H4": 1.12, "C2–H5": 1.1, "Ta1–Cl6": 2.38, "Ta1–Cl7": 2.56, "N8–H9": 1.03}, "bader_charge_e": -0.82, "bader_charges_e": {"Ta1": 1.91, "C2": -0.59, "H3": 0.06, "H4": 0.01, "H5": 0.04, "Cl6": -0.61, "Cl7": -0.61, "N8": -1.42, "H9": 0.38}, "work_function_eV": {"clean": 4.28, "with_it": 4.7}, "d_band_centre_of_the_bonded_atoms_when_clean_eV": 0.9, "largest_move_of_a_slab_atom_Å": 0.16, "wavenumbers_cm-1": "37 75 98 113 139 156 181 193 209 245 304 328 396 418 428 516 545 592 647 853 1212 1323 1378 2744 2970 3017 3299", "structure_Å": "Ta1 0.00 0.00 1.09; C2 2.22 0.33 1.83; H3 1.84 -0.25 2.68; H4 3.14 -0.27 1.57; H5 2.53 1.31 2.20; Cl6 -0.58 0.84 3.23; Cl7 0.58 -2.38 1.82; N8 -2.44 1.40 0.53; H9 -2.20 1.41 1.53; Ta(s) -1.71 0.44 -1.22; Ta(s) 0.40 -2.23 -0.79; N(s) 0.35 1.05 -0.69; Ta(s) 2.50 0.36 -0.45; N(s) -1.25 -1.18 0.11; Ta(s) -2.92 3.08 -0.50"}}, "doubts": ["Some of these results are doubtful; see the notes after them."], "notes_on_the_results": {"doubts": ["On a rigid slab the saddle has no imaginary mode, so its lowest one is left out of the rates."]}, "run_times": ["a search for a fragment's poses with the learned potential PET-MAD (105 atoms): 868 s on 16 vCPUs (AMD EPYC).", "a search for a step's saddles with the learned potential PET-MAD, 2 runs (105 atoms): 1,432 to 2,077 s each on 16 vCPUs (AMD EPYC, Intel Xeon).", "rev-vdW-DF2 search for a saddle and its ends in our DFT code, with the learned potential PET-MAD choosing the steps, 3 runs (105 atoms): 2,325 to 10,235 s each on 16 vCPUs (AMD EPYC, Intel Xeon).", "rev-vdW-DF2 relaxation of a slab in our DFT code (96 atoms): 72 s on 16 vCPUs (AMD EPYC).", "rev-vdW-DF2 single point on a slab in our DFT code, with a search for lower electronic states, 3 runs (96 to 105 atoms): 88 to 952 s each on 16 vCPUs (AMD EPYC, Intel Xeon).", "r²SCAN+rVV10 single point on a slab in our DFT code, with a search for lower electronic states, 2 runs (96 to 105 atoms): 280 to 443 s each on 16 vCPUs (AMD EPYC, Intel Xeon).", "optB88-vdW single point on a slab in our DFT code, with a search for lower electronic states, 2 runs (96 to 105 atoms): 127 to 423 s each on 16 vCPUs (Intel Xeon).", "RPBE single point on a slab in our DFT code, with a search for lower electronic states, 2 runs (96 to 105 atoms): 103 to 192 s each on 16 vCPUs (Intel Xeon).", "searches for saddles and their ends with a learned potential, and not DFT (105 atoms): 36 s on one shared H100.", "rev-vdW-DF2 force constants of an adsorbate by finite differences in our DFT code, 2 runs (105 atoms): 1,029 to 1,843 s each on 16 vCPUs (AMD EPYC, Intel Xeon)."]}